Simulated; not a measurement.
{"material": "amorphous Si₅₀B₃₄Zr₁₆ oxynitride with 5% N", "family": "silicate glasses and oxynitrides", "design": {"base": "Si", "second": "B", "second_percent": 34, "third": "Zr", "third_percent": 16, "fourth": null, "fourth_percent": 0, "nitrogen": 5}, "nominal_atomic_percent": {"B": 12.21, "N": 3.2, "O": 60.89, "Si": 17.95, "Zr": 5.74}, "method": "One cell of this glass, which learned potentials quenched from the melt and DFT then relaxed. One cell's values scatter about the glass's. Springs kept the hot anions from pairing. So fast a quench leaves more disorder than a real glass has, and the composition may really crystallise or unmix. VASP then calculated the cells in r²SCAN+rVV10 at one k-point, without spin. A cell counts as relaxed if no force is over 0.15 eV/Å. A learned potential proposes how the ions follow a strain or a field, and directions in which it slides are pinned. That can leave one cell's modulus a fifth too high. The moduli are Voigt's averages, an upper bound. Neighbours are counted within 1.32 times the cation's usual distance to its three nearest anions, and their means are over the cations. The mean bond length averages each kind of bond's median. The formation energy is from the elements' crystals and molecules, whose runs had their own cutoff and k-meshes, with no correction. The electrons' responses are plain r²SCAN's. The spectrum is of independent electrons on a finer mesh, with the empty bands raised by HSE06's shift. Tauc's line is fitted where α is 30,000 to 200,000 per cm, and no gap is given where it ends well below the cells' lowest transitions. The index is at 633 nm, from ε∞ in a finite field, with that spectrum's dispersion.", "check_against_measurements": {"summary": "Against measurements on dense films and bulk glasses of oxides and oxynitrides, this method's mean error, and its root-mean-square error in a change, were: density 1% low and 5% (45 cases); Young's modulus 18% low and 21% (29 cases); index 1% high and 3% (34 cases); dielectric constant κ 3% low and 37% (76 cases); Tauc gap 13% low and 23% (31 cases, and 1 with no value). Over amorphous materials of all sorts, they were 1% high and 2% for 50 bond lengths, and 1% high and 13% for 53 coordination numbers. No formation energy or thermal conductivity was compared.", "properties": {"density": {"bar": "met", "least_change_taken_as_resolved": "12%"}, "Young's modulus": {"bar": "missed, with an error in a change of 21% (23% among films), against a bar of 11% and 64% for predicting no change", "least_change_taken_as_resolved": "26%"}, "refractive index": {"bar": "missed, with an error in a change of 4.1% among films, against a bar of 3.5% and 19% for predicting no change", "least_change_taken_as_resolved": "7%"}, "dielectric constant κ": {"bar": "missed, with an error in a change of 37% (45% among films), against a bar of 15% and 90% for predicting no change", "least_change_taken_as_resolved": "57%"}, "Tauc gap": {"bar": "missed, with an error in a change of 23%, against a bar of 9% and 39% for predicting no change", "least_change_taken_as_resolved": "26%"}, "mean bond length": {"bar": "missed, with an error in a change of 2.7% among films, against a bar of 2% and 22% for predicting no change", "least_change_taken_as_resolved": "4%"}, "mean coordination number": {"bar": "missed, with an error in a change of 13% (15% among films), against a bar of 10% and 69% for predicting no change", "least_change_taken_as_resolved": "17%"}}}, "atoms_in_the_cell": {"B": 12, "N": 4, "O": 60, "Si": 18, "Zr": 6}, "density_g_per_cm3": 2.737, "youngs_modulus_gpa": 61.353, "mean_coordination": 3.861, "mean_bond_length_angstrom": 1.667, "formation_energy_ev_per_atom": -2.803, "bulk_modulus_gpa": 49.588, "shear_modulus_gpa": 23.711, "failures": [], "structure_from_the_learned_potential": {"cubic_cell_side_angstrom": 10.988, "positions_angstrom": {"B": [[5.497, 9.103, 2.835], [6.756, 10.441, 4.424], [3.545, 3.181, 8.371], [0.274, 1.265, 0.319], [4.29, 7.765, 6.488], [8.861, 4.199, 8.55], [9.63, 8.622, 1.417], [6.69, 1.568, 3.29], [5.448, 1.21, 7.177], [5.445, 7.523, 0.738], [7.717, 9.047, 8.957], [7.805, 6.429, 8.877]], "N": [[2.229, 3.005, 8.309], [8.957, 5.616, 8.798], [10.221, 10.627, 6.734], [3.327, 1.146, 1.867]], "O": [[10.196, 0.932, 10.51], [8.986, 2.916, 0.742], [7.168, 9.873, 9.883], [0.6, 4.038, 6.462], [8.527, 8.179, 2.097], [0.849, 8.571, 6.132], [5.024, 7.213, 5.489], [5.499, 0.751, 10.775], [7.908, 9.437, 7.683], [9.197, 8.376, 5.634], [0.383, 4.019, 1.124], [1.906, 10.337, 7.657], [7.835, 3.534, 5.049], [6.404, 9.246, 3.846], [4.096, 9.871, 8.964], [10.711, 6.303, 5.521], [5.972, 2.243, 6.45], [6.171, 0.587, 8.136], [6.823, 6.087, 3.933], [6.086, 0.558, 3.987], [4.494, 4.941, 4.181], [9.861, 3.514, 3.217], [1.365, 6.289, 7.656], [2.909, 9.869, 0.365], [7.922, 3.639, 7.71], [1.167, 1.473, 6.133], [0.338, 1.145, 1.668], [9.762, 1.926, 5.322], [10.279, 9.753, 1.832], [1.873, 9.879, 2.696], [2.269, 5.704, 5.248], [6.092, 6.333, 0.562], [8.063, 1.62, 3.298], [4.758, 3.426, 8.596], [2.219, 3.733, 3.438], [0.066, 10.941, 4.187], [3.205, 5.471, 9.529], [2.383, 7.971, 9.502], [4.409, 9.81, 2.603], [4.001, 9.105, 6.442], [3.896, 6.982, 7.552], [3.175, 3.6, 0.559], [5.786, 8.036, 1.974], [0.642, 5.7, 10.074], [10.079, 7.936, 0.34], [0.064, 8.295, 3.708], [10.826, 8.719, 8.544], [5.966, 2.435, 2.564], [8.107, 7.758, 9.325], [1.289, 2.002, 10.743], [6.513, 6.072, 8.764], [3.079, 3.303, 5.834], [6.083, 4.9, 6.256], [9.684, 3.299, 9.246], [5.961, 3.727, 10.98], [7.734, 10.544, 5.372], [4.164, 0.697, 6.954], [7.791, 1.508, 9.837], [4.641, 7.993, 10.76], [8.986, 5.346, 1.605]], "Si": [[0.322, 9.793, 3.07], [9.828, 3.967, 1.645], [0.489, 9.582, 7.364], [8.755, 9.762, 6.356], [6.961, 3.545, 6.413], [8.897, 2.665, 4.196], [9.152, 2.156, 10.313], [3.04, 4.402, 4.614], [5.636, 5.787, 4.978], [6.618, 0.431, 9.671], [10.81, 0.753, 5.568], [1.738, 2.877, 6.666], [3.479, 8.989, 10.166], [2.664, 6.672, 8.56], [10.684, 7.888, 5.207], [3.116, 10.49, 1.876], [3.525, 10.268, 7.485], [0.984, 5.592, 6.217]], "Zr": [[1.839, 2.5, 1.933], [5.261, 5.085, 9.901], [1.592, 4.002, 10.278], [10.357, 7.088, 9.61], [4.884, 2.267, 0.938], [7.536, 6.518, 2.17]]}}, "structure_relaxed_by_dft": {"cubic_cell_side_angstrom": 11.008, "positions_angstrom": {"B": [[5.506, 9.129, 2.834], [6.768, 10.468, 4.435], [3.554, 3.167, 8.366], [0.273, 1.27, 0.324], [4.3, 7.783, 6.505], [8.878, 4.205, 8.564], [9.655, 8.624, 1.427], [6.705, 1.575, 3.282], [5.466, 1.217, 7.195], [5.448, 7.544, 0.731], [7.74, 9.056, 8.975], [7.834, 6.438, 8.901]], "N": [[2.232, 2.997, 8.33], [8.985, 5.622, 8.814], [10.235, 10.658, 6.755], [3.336, 1.152, 1.854]], "O": [[10.214, 0.931, 10.534], [9.024, 2.927, 0.739], [7.189, 9.896, 9.893], [0.601, 4.046, 6.484], [8.539, 8.19, 2.099], [0.846, 8.595, 6.152], [5.035, 7.223, 5.508], [5.496, 0.741, 10.786], [7.925, 9.433, 7.692], [9.225, 8.415, 5.633], [0.39, 4.037, 1.129], [1.909, 10.36, 7.663], [7.846, 3.531, 5.051], [6.414, 9.274, 3.847], [4.092, 9.895, 8.983], [10.729, 6.323, 5.538], [5.987, 2.251, 6.466], [6.193, 0.596, 8.154], [6.83, 6.099, 3.936], [6.104, 0.569, 3.987], [4.503, 4.944, 4.205], [9.876, 3.53, 3.22], [1.365, 6.3, 7.673], [2.905, 9.882, 0.369], [7.939, 3.645, 7.718], [1.169, 1.481, 6.131], [0.347, 1.155, 1.68], [9.783, 1.928, 5.316], [10.303, 9.764, 1.841], [1.874, 9.915, 2.706], [2.264, 5.709, 5.258], [6.079, 6.336, 0.566], [8.082, 1.629, 3.29], [4.764, 3.423, 8.604], [2.232, 3.724, 3.46], [0.052, 10.947, 4.206], [3.213, 5.471, 9.541], [2.385, 7.98, 9.528], [4.406, 9.826, 2.61], [4.017, 9.127, 6.464], [3.892, 6.999, 7.568], [3.181, 3.61, 0.574], [5.804, 8.07, 1.959], [0.65, 5.711, 10.087], [10.113, 7.928, 0.356], [0.085, 8.305, 3.716], [10.85, 8.743, 8.567], [5.979, 2.438, 2.543], [8.13, 7.771, 9.354], [1.282, 2.021, 10.762], [6.533, 6.086, 8.797], [3.081, 3.314, 5.863], [6.104, 4.914, 6.27], [9.695, 3.291, 9.256], [5.978, 3.723, 10.981], [7.735, 10.57, 5.395], [4.177, 0.703, 6.983], [7.801, 1.508, 9.88], [4.658, 8.021, 10.767], [8.999, 5.365, 1.597]], "Si": [[0.324, 9.811, 3.081], [9.851, 3.986, 1.647], [0.484, 9.611, 7.384], [8.768, 9.791, 6.373], [6.978, 3.552, 6.421], [8.914, 2.67, 4.196], [9.171, 2.156, 10.333], [3.047, 4.406, 4.638], [5.647, 5.8, 4.994], [6.633, 0.43, 9.69], [10.827, 0.754, 5.583], [1.735, 2.879, 6.694], [3.481, 9.007, 10.186], [2.666, 6.682, 8.579], [10.71, 7.91, 5.218], [3.121, 10.51, 1.878], [3.529, 10.291, 7.499], [0.979, 5.602, 6.233]], "Zr": [[1.85, 2.511, 1.938], [5.275, 5.09, 9.912], [1.602, 4.016, 10.303], [10.387, 7.105, 9.632], [4.892, 2.262, 0.921], [7.54, 6.532, 2.167]]}}, "run_times": ["melt and quench on the learned potential PET-MAD-S 1.6 (with VASP's single points, to correct its pressure), 6 runs (98 to 103 atoms): 3,060 to 5,364 s each on 4 vCPUs (AMD EPYC, Intel Xeon).", "r²SCAN+rVV10 relaxation in VASP, 6 runs (98 to 103 atoms): 266 to 481 s each on 16 vCPUs (AMD EPYC, Intel Xeon).", "r²SCAN response to a field in VASP, 4 runs (98 to 103 atoms): 816 to 2,800 s each on 16 vCPUs (AMD EPYC, Intel Xeon).", "r²SCAN+rVV10 force constants in VASP, 4 runs (98 to 103 atoms): 631 to 832 s each on 16 vCPUs (AMD EPYC).", "r²SCAN+rVV10 elastic constants in VASP, 4 runs (98 to 103 atoms): 970 to 1,304 s each on 16 vCPUs (AMD EPYC).", "HSE06 levels in VASP, 4 runs (98 to 103 atoms): 112 to 208 s each on 16 vCPUs (AMD EPYC, Intel Xeon).", "r²SCAN optical spectrum in VASP, 4 runs (98 to 103 atoms): 534 to 1,585 s each on 16 vCPUs (AMD EPYC).", "r²SCAN response to a field in VASP (again, by damped steps, as the Born charges had missed their sum rule), 2 runs (98 to 103 atoms): 1,244 to 2,448 s each on 16 vCPUs (AMD EPYC, Intel Xeon).", "r²SCAN+rVV10 elastic constants in VASP, with no result, 2 runs: 772 to 781 s each on 16 vCPUs (AMD EPYC)."]}